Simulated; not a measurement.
{"formula": "Ni2Pt3", "space_group": "R-3m", "property": "Bader charges", "method": {"name": "r²SCAN, with Bader's analysis of the density", "program": "our DFT code", "known_error": "In our tests on over 100 crystals, our DFT code's and VASP's mean charges of an element differed by 0.01 e in the median, and by about 0.3 e at most, in perchlorates, where our DFT code's match a calculation with all the electrons."}, "notes": ["Sites are numbered by element in the order of the structure's list, and are given only where an element's atoms differ by 0.05 e or more.", "A Bader charge is not an oxidation state: in a salt it's usually smaller, and in an alloy it also counts how the atoms share the space.", "Our own script averages the atoms' charges, and gives any maximum of the density on a bond between two like atoms of a non-metal or metalloid to those atoms.", "Electrons between the atoms, as in an electride, count as an atom's unless the density has a maximum there.", "The values leave out spin–orbit coupling.", "The remaining notes are on the crystal's structure and ground state.", "r²SCAN can give a metal moments that are too large, or that the real one lacks, and can choose the wrong order."], "values": {"mean_charges_e": {"Ni": 0.44, "Pt": -0.3}, "charges_of_unlike_sites_e": {"Pt1": -0.41, "Pt2": -0.24}, "mean_basin_volumes_Å3": {"Ni": 10.5, "Pt": 16.1}}, "structure": {"cell": {"a": 2.723, "c": 32.347}, "sites": [["Ni", "6c", 0, 0, 0.3987], ["Pt", "3a", 0, 0, 0], ["Pt", "6c", 0, 0, 0.2044]], "relaxed_in": "r²SCAN", "starting_structure": "a calculated one from the Alexandria database"}, "ground_state": {"method": "r²SCAN", "program": "our DFT code", "energy_above_hull_meV_per_atom": 0, "magnetic_order": "antiferromagnetic"}, "run_times": {"this_property": ["Our DFT code, r²SCAN single point with Bader charges (10 atoms, 784 k-points, spin-polarised): 24 s on 16 vCPUs (AMD EPYC)."]}}